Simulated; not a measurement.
{"series": "Loss of OMe from M(OMe)3(OEt) as a radical, in the gas", "what_changes": "the central atom, M", "about": "These values are gathered from the members' own records, and the series may have further members that aren't given here. A pair of members is compared in the methods that have both. The methods disagree on it if two put it in opposite orders, each by more than any stated margin, and it's otherwise too close to tell if one is within that margin. Signs are counted likewise. A percentage is null where the mean size is within the margin. Agreement between methods doesn't show that they're right.", "quantities": [{"quantity": "the reaction's enthalpy at 298 K, in kJ/mol", "methods_and_checks": [{"for": ["Ti(OMe)3(OEt)", "Zr(OMe)3(OEt)", "Hf(OMe)3(OEt)"], "about": "Single points, in Gaussian bases, on PBE0-D3(BJ) structures, with shared vibrational and spin–orbit terms. CCSD(T) is in a triple-zeta basis, with MP2's correction to quadruple zeta. A member may never have been made. The check that follows covers only the members that are marked as within it. On 30 measured transition metals' bond enthalpies (nearly all to F, Cl or methyl, and none of them to Zr or Hf), ωB97M-V is off by a mean of 18 kJ/mol (4.8%), and passes the marks that were set beforehand."}, {"for": ["Si(OMe)3(OEt)"], "about": "Single points, in Gaussian bases, on PBE0-D3(BJ) structures, with shared vibrational and spin–orbit terms. CCSD(T) is in a triple-zeta basis, with MP2's correction to quadruple zeta. A member may never have been made. The check that follows covers only the members that are marked as within it. On 36 measured main-group bond enthalpies (nearly all to H, halogens or alkyls, and none of them to Ga or In), ωB97M-V is off by a mean of 10 kJ/mol (3.1%), and passes the marks that were set beforehand."}], "members": [{"member": "Ti(OMe)3(OEt)", "note": "ωB97M-V's reaction energy is 27 kJ/mol below CCSD(T)'s 413 (both electronic), so the main value is unsure.", "ωB97M-V": 371.6, "PBE0-D3(BJ)": 371.4, "r²SCAN-D4": 393.1, "ωB97M(2)": 391.5, "CCSD(T)": 398.7}, {"member": "Zr(OMe)3(OEt)", "ωB97M-V": 464.7, "PBE0-D3(BJ)": 447.1, "r²SCAN-D4": 442.7, "ωB97M(2)": 467.4, "CCSD(T)": 472.2}, {"member": "Hf(OMe)3(OEt)", "ωB97M-V": 483.0, "PBE0-D3(BJ)": 462.5, "r²SCAN-D4": 459.1, "ωB97M(2)": 485.0, "CCSD(T)": 496.0}, {"member": "Si(OMe)3(OEt)", "ωB97M-V": 520.9, "PBE0-D3(BJ)": 487.3, "r²SCAN-D4": 481.1, "ωB97M(2)": 520.0, "CCSD(T)": 525.8}], "agreement": {"margin": 4.0, "all methods": {"on_each_member's_sign": {"agree": 4, "disagree": 0}, "on_each_pair's_order": {"agree": 6, "disagree": 0}}, "PBE0-D3(BJ) against ωB97M-V": {"on_each_member's_sign": {"agree": 4, "disagree": 0}, "on_each_pair's_order": {"agree": 6, "disagree": 0}, "mean_difference": -18.0, "mean_absolute_difference_as_percent_of_the_mean_size": 3.9, "mean_absolute_difference_in_changes_between_members_as_percent_of_their_mean_size": 22.1}, "r²SCAN-D4 against ωB97M-V": {"on_each_member's_sign": {"agree": 4, "disagree": 0}, "on_each_pair's_order": {"agree": 6, "disagree": 0}, "mean_difference": -16.0, "mean_absolute_difference_as_percent_of_the_mean_size": 5.8, "mean_absolute_difference_in_changes_between_members_as_percent_of_their_mean_size": 39.9}, "ωB97M(2) against ωB97M-V": {"on_each_member's_sign": {"agree": 4, "disagree": 0}, "on_each_pair's_order": {"agree": 6, "disagree": 0}, "mean_difference": 5.92, "mean_absolute_difference_as_percent_of_the_mean_size": 1.4, "mean_absolute_difference_in_changes_between_members_as_percent_of_their_mean_size": 13.5}, "CCSD(T) against ωB97M-V": {"on_each_member's_sign": {"agree": 4, "disagree": 0}, "on_each_pair's_order": {"agree": 6, "disagree": 0}, "mean_difference": 13.1, "mean_absolute_difference_as_percent_of_the_mean_size": 2.9, "mean_absolute_difference_in_changes_between_members_as_percent_of_their_mean_size": 15.5}}}, {"quantity": "the length of the bond that breaks, in Å", "methods_and_checks": ["Relaxed in PBE0-D3(BJ), in the DFT code. On 33 measured gas-phase bond lengths, PBE0-D3(BJ) is off by a mean of 0.009 Å (0.5%), and passes the marks that were set beforehand."], "members": [{"member": "Ti(OMe)3(OEt)", "PBE0-D3(BJ)": 1.799}, {"member": "Zr(OMe)3(OEt)", "PBE0-D3(BJ)": 1.926}, {"member": "Hf(OMe)3(OEt)", "PBE0-D3(BJ)": 1.916}, {"member": "Si(OMe)3(OEt)", "PBE0-D3(BJ)": 1.626}]}]}